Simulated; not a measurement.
{"formula": "SrZn2Bi2", "space_group": "P-3m1", "property": "optical response and colour of a metal", "method": {"name": "r²SCAN+rVV10", "program": "dft", "known_error": "In our tests on 21 metals, its reflectance near 633 nm missed the measured one by 4 percentage points in the median, but by 19 to 28 in copper, TiN and AuAl₂, and in an earlier test by 38 in VN."}, "notes": ["The spectrum is that of independent particles, without local fields or spin–orbit coupling. The free electrons' damping isn't calculated, but taken as 0.1 eV. The transitions between bands are smeared by 0.1 eV, and their lifetimes, which would smooth peaks and dips, are left out.", "A reflectance is a flat surface's at normal incidence, and the colour is that of its mirror reflection in daylight. They and ε are means over polarisations. The film is free-standing and has that mean ε, and the sunlight is AM1.5G. The sphere is far smaller than the wavelength, and a value for a range is a mean over photon energy."], "caution": "Some of these results are doubtful; see the notes after them.", "structure": {"cell": {"a": 4.609, "c": 7.793}, "sites": [["Sr", "1a", 0, 0, 0], ["Zn", "2d", "1/3", "2/3", 0.3684], ["Bi", "2d", "1/3", "2/3", 0.7328]], "relaxed_in": "r²SCAN+rVV10", "starting_structure": "a calculated one from the Open Quantum Materials Database"}, "values": {"unscreened_plasma_energy_of_free_electrons_eV": null, "polarisation_of_plasmon_and_onset": "none, as they are those of the mean ε", "lowest_plasmon_eV": null, "interband_onset_eV": null, "reflectance_percent": {"450 nm": 52, "550 nm": 46, "633 nm": 44, "650 nm": 44}, "permittivity_at_633_nm": {"ε1": 19, "ε2": 11}, "interband_ε2": {"0.5 eV": 4.8, "0.75 eV": 3.2, "1 eV": 3.2, "1.25 eV": 5.7, "1.5 eV": 7.4, "2 eV": 12, "3 eV": 23, "5 eV": 8.3}, "colour_CIELAB": {"L*": 74, "a*": 0, "b*": -6, "C*": 6}, "sunlight_absorbed_by_an_opaque_piece_percent": 57, "daylight_through_a_10_nm_film_percent": 24, "width_of_hyperbolic_range_eV": 0.0, "absorption_of_a_small_sphere_in_water_um2_per_um3": {"400 to 700 nm": 6.9, "700 to 1350 nm": 1.8}, "mean_interband_ε2_from_800_to_2500_nm": 4.7}, "ground_state": {"method": "r²SCAN+rVV10", "program": "dft", "energy_above_hull_meV_per_atom": 57, "magnetic_order": "none"}, "notes_on_the_results": {"notes": ["In this method it is a semimetal, whose few free carriers depend on how the Fermi level is smeared. Their plasma energy comes out about 1.3 eV (1.5 across c and 0.8 along c), which is too rough to count as a value, and the plasmon gets none either.", "Up to 8 eV, the mean ε₂ of the transitions between bands has a local peak of 25 at 2.8 eV. It is already over 1 at 0.3 eV, the lowest energy that is looked at, so no onset is given.", "At 633 nm, depending on the polarisation, it reflects 43% across c and 46% along c, a contrast of 3 points.", "The absorption of a small sphere of it in water has no strong, clear peak between 0.5 and 5 eV, but rises to 66 μm² per μm³ by 5 eV. The sphere's plasmon needs ε₁ near −3.5 and a small ε₂.", "From 3.17 eV to 3.57 eV, ε₁ is negative for one polarisation and positive for another, and that is the widest of several such stretches. But to count as hyperbolic it has to be larger in size than ε₂ in both, and no such range is 0.05 eV wide. Within that stretch it comes nearest at 3.48 eV, where ε is −5.1 + 19i across c and 1.7 + 19i along c."]}, "run_times": {"this_property": ["r²SCAN+rVV10 single point with independent-particle optics (5 atoms, 450 k-points, 78 bands, k·p interpolation between the k-points): 45 s on 4 vCPUs (AMD EPYC)."]}}